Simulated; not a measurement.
{"formula": "TmCuS2", "space_group": "Pnma", "property": "band gap", "method": {"name": "HSE06, without phonons or spin–orbit coupling", "program": "our DFT code", "known_error": "In our tests on 80 compounds of Cu or Ag, HSE06 missed the measured gap by 0.35 eV on average, and was usually too narrow."}, "notes": ["HSE06's band edges were sought on its k-mesh, at points where the ground state's bands lie at or near their edges, and where its own levels pointed to a narrower gap. So a place that symmetry doesn't fix is usually taken from those bands, and is only rough.", "Real 4f levels can lie within the gap, and absorb light below it.", "Coordinates of k are in the reciprocal axes of the conventional cell.", "The remaining notes are on the crystal's structure and ground state.", "Tm is calculated as trivalent, with its 4f electrons held in the core, so their moment and levels are left out. Its PAW file is pslibrary's, regenerated with an added f projector that was set by agreement with VASP.", "Tm's empty 4f level may really lie below the conduction band, and narrow the gap."], "structure": {"cell": {"a": 13.209, "b": 3.896, "c": 6.201}, "sites": [["Tm", "4c", 0.1341, 0.25, -0.0004], ["Cu", "4c", 0.455, 0.25, 0.1201], ["S", "4c", 0.2948, 0.25, 0.2607], ["S", "4c", 0.4601, 0.25, 0.7425]], "relaxed_in": "r²SCAN", "starting_structure": "a measured one from the Crystallography Open Database"}, "values": {"band_gap_eV": 2.69, "gap_type": "indirect", "valence_top_at": "Γ", "conduction_bottom_at": "near k = (0, 0, 0.3)", "least_direct_gap_eV": 2.76, "least_direct_gap_at": "Γ"}, "ground_state": {"method": "r²SCAN", "program": "our DFT code", "energy_above_hull_meV_per_atom": 0, "band_gap_eV": 1.94, "magnetic_order_without_4f_moments": "none"}, "run_times": {"this_property": ["Our DFT code, HSE06 single point with band energies (16 atoms, 30 k-points, bands at 6 k-points): 2.9 min on 16 vCPUs (AMD EPYC)."]}}